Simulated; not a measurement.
{"title": "Selective deposition: a molecule's loss from a full layer of SiMe₃(NEt₂) [(diethylamino)trimethylsilane] on amorphous Al₂O₃ with 7.2 OH per nm², by heat", "notation": "A star marks what is bound to the surface. Where an atom or a bond is called the face's, it may be the layer's.", "scope": "Only a few sorts of loss were searched, and “the by-product” is whatever leaves the layer. The molecule's going back as it came isn't among them. A step that takes a proton of the face's was tried only for a molecule with one nearby. No other isomer of what leaves was searched.", "series": [{"series": "Selective deposition: a molecule's loss from a layer of SiMe₃(NEt₂) [(diethylamino)trimethylsilane] on each surface, by heat", "what_changes": "the surface"}, {"series": "Selective deposition: a molecule's loss from a layer of each inhibitor on amorphous Al₂O₃ with 7.2 OH per nm², by heat", "what_changes": "the inhibitor"}], "method": {"slab": "The slab was cut from a glass that the learned potential PET-MAD-S 1.6 quenched from the melt, and that r²SCAN+rVV10 relaxed to zero stress. Its lower part is held, and carries three split water molecules. That potential placed the water, and annealed the slab, and r²SCAN+rVV10 then chose among several forms. It carries a layer of SiC₃H₉ from SiMe₃(NEt₂), held by Si–O bonds, in place of some of the face's H (SiMe₃(NEt₂) + H* → SiC₃H₉* + C₄H₁₁N), with 3 in the cell, or 2.7 per nm². Learned potentials proposed that packing, and it's full by our own criterion. For each sort of loss up to three molecules were tried, from the half that the potential finds better held (or the nearest pairs, for a disulfide), and the easiest is given. A weaker one may go sooner, and the last ones later. For this record DFT relaxed all but the 52 held atoms of the slab's 147 (Al₃₆Si₃C₉H₃₈O₆₁), in a periodic cell of 10.36 by 10.70 Å at 90° (1.11 nm²) that is 30 Å high.", "dft": "Plane-wave PAW DFT, with a cutoff of 540 eV (around which the plane waves fade out), the Γ point alone, Gaussian smearing of 0.01 eV and a dipole correction. Each gas is one molecule in a box, at the same cutoff. Structures were converged on r²SCAN+rVV10's own forces, to 0.03 eV/Å unless a doubt says otherwise, by our optimiser, in which a learned potential only chooses the next point. Each energy is then a single point with a search for lower electronic states, magnetic ones included. The values in HSE06-D3(BJ), optB88-vdW, rev-vdW-DF2 and ωB97M-V are such single points on r²SCAN+rVV10's structures, and not those methods' own minima or saddles.", "search_for_reactions": "The sorts of reaction were chosen by rule, from the molecule's groups and the face's sites. Each was searched with the potential PET-MAD (PET-MAD-S 1.6, learned from r²SCAN without spin), with D3(BJ) added, from many conformers at a few sites of each kind, by climbing from half-made bonds and by driving them. DFT followed the likeliest paths of the likeliest sorts, going by their tops and by how firmly their products are held. A product is its own path's, and a lower one may lie at another site. A saddle has a negative curvature in DFT, and was followed down on both sides. No barrier was searched for between the layer and a path's own start. A lower path, or another reaction altogether, may exist.", "warnings": "The optimiser's points go through the program's interface for dynamics, which can warn of a trajectory's energy whenever the search jumps to an unrelated structure. A real change of electronic state at a given structure shows against its single point, and is then listed as a doubt.", "states": "All of these are r²SCAN+rVV10's, unless a key names another method. An atom's number is its place in the cell, and a bonded neighbour is any atom within about 1.3 times the sum of the covalent radii, which at a saddle can be a mere contact. Energies count from the surface before the step, with any arriving gas far away. An imaginary wavenumber is from DFT's curvature along a direction that the optimiser's model gave, so its size is a lower limit. A slab's gap and edges are those of the whole thin slab at its k-points, surface states and underside included, so they aren't the material's own. Where a molecule has no bound empty level, its LUMO is a state of its box. The dipole is the whole cell's, and is positive where its positive end is on top. Lists of vibrations hold the other atoms still, and so can give a smaller imaginary one. Positions are those of the molecule and the atoms that hold it, with the vacuum along +z."}, "known_errors": ["This method's transition states missed our check against measurements: r²SCAN+rVV10 put 18 of 19, mostly of small molecules on silicon and metals, lower against the gas than experiments do, and was off by 0.38 eV on average (76% of their mean size, or 3.7 decades in a rate at 250 °C), and rev-vdW-DF2 by 0.30 eV (59%). A second check judged r²SCAN+rVV10's mean errors by pass marks that we fixed beforehand. Its measurements are mostly of small molecules, and its desorptions mostly of weakly bound ones, near 200 K. The 55 free-energy barriers to desorption from metals were 22% off, mostly too high, which passes, but is no better than guessing one value for all (rev-vdW-DF2 was 30% off, mostly too low, and misses). Without Au and Ag r²SCAN+rVV10's error is 32%, which would miss. The 31 on bare oxides and graphite were 18% off, which passes (rev-vdW-DF2 was 29% off, and misses). The 20 prefactors of desorption were 1.5 decades off, mostly too high, which only just passes, but is no better than guessing one value for all. The 16 free-energy barriers to a first reaction on metals were 26% off, mostly too low, which misses (rev-vdW-DF2 was 26% off, mostly too low, and misses). The 14 free-energy barriers to a layer's decomposition on metals were 51% off, mostly too high, which misses, and is no better than guessing one value for all (rev-vdW-DF2 was 50% off, and misses). The worst was four times too high, in a perfect layer that left its fragments no free site, and 3 more layers gave no value. The 10 chances that a precursor reacts at a collision were 4.2 decades off, too high in 8, which misses, and is no better than guessing one value for all (rev-vdW-DF2 was 4.0 decades off, too high in 8, and misses). About half of those references are our estimates from the dose that saturates a face, whereas the calculation is for its best site. The 12 chances that H₂ or CH₄ reacts at a collision with a metal were 1.6 decades off, too high in 12, which passes (rev-vdW-DF2 was 1.0 decades off, too high in 10, and passes). The 43 full layers' densities were 27% off, which misses. On metals the outcome was right for 42 of 43 molecules that react on heating, and 18 of 27 that leave whole, which misses. Another 5 of its slowest cases hadn't ended. No rate was checked for a precursor of Mo, Ru or Hf, on a native oxide, or for any precursor on a layer.", "Outside the rates, energies are electronic ones, extrapolated to no smearing, with no zero-point, thermal or entropy terms and no spin–orbit coupling. They hold for this slab and coverage, and the slab's size wasn't varied for this case.", "The layer is one small, perfect patch, and its neighbours' rearranging adds noise to every energy. A molecule beside a gap, a step or an earlier loss may go much sooner. One that has made further bonds to the face or to its neighbours, which this layer leaves out, may go much later.", "These are calculated steps on ideal slabs, and no forecast of whether or where a film grows, even where the methods agree. A rule that we built on such steps called 22 of 50 published cases of selective deposition rightly (44%), where always saying “no selectivity” gets 25.", "The Al₂O₃ slab isn't in its lowest form. The values here count from the slab as it was prepared, unless they say otherwise."], "doubts": ["This is one patch of 1.1 nm² of one glass, whose sites differ from each other and from other patches'."], "reactions": [{"sort": "leaving with a proton of the face's", "equation": "C₃H₉OSi* + H* → C₃H₁₀OSi", "reacting_bonds": {"where_the_path's_search_began": "with the proton of an OH bonded to two Al, for the second molecule that was tried", "bonds_to_form": ["H108–O107"], "bonds_to_break": ["O85–H108"], "bonds_free_to_break_or_stay": ["O107–Al73"]}, "outcome": "One saddle was found on the path.", "values": [{"quantity": "energy of the highest saddle, from the surface before it", "eV": {"r²SCAN+rVV10": 0.47, "HSE06-D3(BJ)": 0.49, "optB88-vdW": 0.4, "rev-vdW-DF2": 0.38, "ωB97M-V": 0.55}, "agreement": "The slab's 5 methods with dispersion agree on the sign, and span 0.17 eV, or 36% of r²SCAN+rVV10's value."}, {"quantity": "reaction energy with all the products on the surface, from the surface before it", "eV": {"r²SCAN+rVV10": 0.3, "HSE06-D3(BJ)": 0.35, "optB88-vdW": 0.23, "rev-vdW-DF2": 0.23, "ωB97M-V": 0.3}, "agreement": "The slab's 5 methods with dispersion agree on the sign, and span 0.12 eV, or 40% of r²SCAN+rVV10's value."}, {"quantity": "reaction energy with the by-product in the gas, from the surface before it", "eV": {"r²SCAN+rVV10": 1.41, "HSE06-D3(BJ)": 1.53, "optB88-vdW": 1.41, "rev-vdW-DF2": 1.17, "ωB97M-V": 1.49}, "agreement": "The slab's 5 methods with dispersion agree on the sign, and span 0.36 eV, or 26% of r²SCAN+rVV10's value."}, {"quantity": "desorption energy of the by-product, which includes the surface's relaxation afterwards, with no barrier searched for", "eV": {"r²SCAN+rVV10": 1.11, "HSE06-D3(BJ)": 1.18, "optB88-vdW": 1.19, "rev-vdW-DF2": 0.94, "ωB97M-V": 1.19}, "agreement": "The slab's 5 methods with dispersion agree on the sign, and span 0.25 eV, or 23% of r²SCAN+rVV10's value."}], "states": [{"state": "the path's start", "is": "a minimum", "energy_eV": 0.0, "lengths_Å": {"H108–O107": 2.0, "O85–H108": 0.97, "O107–Al73": 1.77}}, {"state": "the saddle", "is": "a saddle", "energy_eV": 0.47, "lengths_Å": {"H108–O107": 1.15, "O85–H108": 1.28, "O107–Al73": 1.91}, "angles_deg": {"O85–H108–O107": 136, "Al73–O107–H108": 75}, "imaginary_wavenumber_per_cm": 827, "bonded_neighbours_Å": {"Al73": "O85 1.84, O57 1.85, O82 1.87, O76 1.89, O107 1.91, H108 1.96", "O85": "Al83 1.76, Al73 1.84", "O107": "H108 1.15, Si122 1.66, Al73 1.91", "H108": "O107 1.15, Al73 1.96"}, "bader_charges_e": {"Al73": 2.59, "O85": -1.61, "O107": -1.59, "H108": 0.64}, "gap_eV": {"r²SCAN+rVV10": 4.51, "HSE06-D3(BJ)": 5.45}, "dipole_e_Å": 0.05, "other_bonds_since_the_reactants": "O74–Al83 parted"}, {"state": "the path's end", "is": "a minimum", "energy_eV": 0.3, "lengths_Å": {"H108–O107": 0.97, "O85–H108": 2.07, "O107–Al73": 2.0}, "bonded_neighbours_Å": {"Al73": "O85 1.76, O57 1.86, O82 1.89, O76 1.91, O107 2.00", "O85": "Al83 1.74, Al73 1.76", "O107": "H108 0.97, Si122 1.70, Al73 2.00", "H108": "O107 0.97"}, "bader_charges_e": {"Al73": 2.59, "O85": -1.69, "O107": -1.51, "H108": 0.64}, "gap_eV": {"r²SCAN+rVV10": 4.5, "HSE06-D3(BJ)": 5.54}, "dipole_e_Å": 0.33, "other_bonds_since_the_reactants": "O74–Al83 parted"}, {"state": "the surface after the step", "is": "a minimum", "bonded_neighbours_Å": {"Al73": "O85 1.71, O57 1.79, O82 1.85, O76 1.86", "O85": "Al73 1.71, Al83 1.74"}, "bader_charges_e": {"Al73": 2.58, "O85": -1.69}, "gap_eV": {"r²SCAN+rVV10": 4.35, "HSE06-D3(BJ)": 5.26}, "band_edges_from_the_vacuum_eV": {"r²SCAN+rVV10": {"highest_filled": -6.42, "lowest_empty": -2.07}, "HSE06-D3(BJ)": {"highest_filled": -7.11, "lowest_empty": -1.84}}, "dipole_e_Å": -0.17, "other_bonds_since_the_reactants": "O74–Al83 parted"}, {"state": "the leaving gas", "is": "a molecule of SiC₃H₁₀O", "lengths_Å": {"H108–O107": 0.96}, "bonded_neighbours_Å": {"O107": "H108 0.96, Si122 1.66", "H108": "O107 0.96"}, "bader_charges_e": {"O107": -1.43, "H108": 0.58}, "homo_lumo_gap_eV": {"r²SCAN+rVV10": 6.58, "HSE06-D3(BJ)": 6.96}}], "vibrations_at_its_top": {"method": "r²SCAN+rVV10, harmonic, with imaginary wavenumbers written as negative", "moving_atoms": "C3H10AlO2Si", "zero_point_energy_less_the_reactants_eV": -0.12, "wavenumbers_per_cm": [3109, 3106, 3098, 3095, 3088, 3080, 3017, 3010, 3004, 1899, 1460, 1454, 1450, 1442, 1440, 1435, 1274, 1268, 1264, 1057, 998, 877, 858, 850, 761, 759, 738, 694, 685, 665, 648, 590, 518, 409, 386, 368, 302, 283, 247, 238, 222, 208, 195, 179, 164, 134, 115, 74, 63, 38, -802]}, "positions_Å": {"the saddle": "O57 2.73 8.52 13.03; Al73 2.81 8.32 14.87; O76 3.48 6.56 14.87; O82 1.00 8.05 15.22; Al83 5.04 10.81 14.26; O85 3.74 9.90 15.02; O107 3.16 8.56 16.73; H108 3.63 9.47 16.22; Si122 3.20 7.84 18.23; C123 3.75 9.08 19.50; H124 3.81 8.60 20.48; H125 3.05 9.92 19.59; H126 4.74 9.49 19.27; C127 1.45 7.28 18.58; H128 1.38 6.78 19.55; H129 0.79 8.15 18.61; H130 1.07 6.60 17.82; C131 4.43 6.44 18.18; H132 4.15 5.68 17.44; H133 4.52 5.94 19.15; H134 5.41 6.83 17.90", "the surface after the step": "O57 2.76 8.54 12.91; Al73 2.85 8.35 14.68; O76 3.51 6.63 14.89; O82 1.12 8.11 15.30; Al83 4.95 10.75 14.38; O85 3.72 9.76 15.11"}}], "rates": {"about": "Rates are by transition-state theory, from each named method's energies on r²SCAN+rVV10's structures, with a value for each temperature. The spread is the range of the methods' logarithms. rev-vdW-DF2 and optB88-vdW are close kin, so their agreement shows little. Gases are ideal, with their translation, rigid rotation, symmetry number and spin. Calculated vibrations are r²SCAN+rVV10's harmonic ones, of the whole molecule and of the surface's light atoms that it engages. A small imaginary one counts as real, and any under 50 cm⁻¹ is raised to that. Every site is taken to cover 0.2 nm², to match the calculated one, to ignore its neighbours and to trap each molecule that strikes it while it's empty. Desorption follows from that by detailed balance. “At once” marks a constant over kT/h, about 10¹³ s⁻¹, where this theory fails and no spread is given. A reaction's rate is how fast an unreacted site is converted for good, if that were its only reaction. A layer's group that leaves as a molecule counts as lost only once it's in the gas. Tunnelling, other conformers and a weakly bound molecule's free gliding are left out, so the spread isn't the whole error. These are single steps on an ideal face, and not rates of growth.", "celsius": [150, 250, 350, 450], "reactions": [{"equation": "C₃H₉OSi* + H* → C₃H₁₀OSi", "vibrations": "calculated", "over_its_transition_state": {"log10_prefactor_per_second_at_250_C": 13.0, "arrhenius_activation_energy_eV_at_250_C": {"r²SCAN+rVV10": 0.36, "rev-vdW-DF2": 0.28, "optB88-vdW": 0.3, "HSE06-D3(BJ)": 0.39, "ωB97M-V": 0.45}, "log10_rate_constant_per_second": {"r²SCAN+rVV10": [8.7, 9.5, 10.1, 10.5], "rev-vdW-DF2": [9.7, 10.3, 10.8, 11.1], "optB88-vdW": [9.5, 10.1, 10.6, 10.9], "HSE06-D3(BJ)": [8.4, 9.3, 9.9, 10.3], "ωB97M-V": [7.7, 8.7, 9.4, 9.9], "spread": [2.0, 1.6, 1.4, 1.2]}}, "log10_reverse_rate_constant_per_second": {"r²SCAN+rVV10": [12.2, 12.4, 12.4, 12.5], "rev-vdW-DF2": [12.3, 12.4, 12.5, 12.6], "optB88-vdW": [12.1, 12.2, 12.3, 12.4], "HSE06-D3(BJ)": [12.4, 12.5, 12.6, 12.6], "ωB97M-V": [11.1, 11.4, 11.7, 11.8], "spread": [1.3, 1.1, 0.9, 0.8]}, "desorption_of_its_by_product": {"log10_prefactor_per_second_at_250_C": 18.6, "arrhenius_activation_energy_eV_at_250_C": {"r²SCAN+rVV10": 0.99, "rev-vdW-DF2": 0.83, "optB88-vdW": 1.07, "HSE06-D3(BJ)": 1.07, "ωB97M-V": 1.08}, "log10_rate_constant_per_second": {"r²SCAN+rVV10": [6.8, 9.1, 10.6, 11.7], "rev-vdW-DF2": [8.8, 10.7, 11.9, 12.8], "optB88-vdW": [5.9, 8.3, 10.0, 11.1], "HSE06-D3(BJ)": [5.9, 8.4, 10.0, 11.2], "ωB97M-V": [5.8, 8.3, 9.9, 11.1], "spread": [3.0, 2.4, 2.0, 1.7]}}, "log10_rate_per_site_per_second": {"r²SCAN+rVV10": [3.2, 6.2, 8.2, 9.6], "rev-vdW-DF2": [6.1, 8.6, 10.1, 10.9], "optB88-vdW": [3.3, 6.2, 8.2, 9.6], "HSE06-D3(BJ)": [1.9, 5.1, 7.3, 8.8], "ωB97M-V": [2.4, 5.5, 7.6, 9.1], "spread": [4.2, 3.5, 2.8, 2.1]}}]}, "run_times": ["r²SCAN+rVV10 relaxation, with the learned potential PET-MAD choosing the steps, 2 runs (132 to 147 atoms): 50 to 84 s each on 16 vCPUs (AMD EPYC, Intel Xeon).", "r²SCAN+rVV10 single point, with a search for lower electronic states, 6 runs (132 to 147 atoms): 44 to 164 s each on 16 vCPUs (AMD EPYC, Intel Xeon).", "search for the step's paths with the learned potential PET-MAD and D3(BJ) (147 atoms): 2,333 s on 32 vCPUs (Intel Xeon).", "r²SCAN+rVV10 search for saddles and their ends in the DFT code, with the learned potential PET-MAD choosing the steps (147 atoms): 1,803 s on 16 vCPUs (Intel Xeon).", "r²SCAN+rVV10 relaxation of a molecule in the DFT code, with the learned potential PET-MAD choosing the steps (15 atoms): 76 s on 8 vCPUs (Intel Xeon).", "r²SCAN+rVV10 single point of a molecule in the DFT code, with a search for lower electronic states (15 atoms): 65 s on 8 vCPUs (Intel Xeon).", "rev-vdW-DF2 single point of a molecule in the DFT code, with a search for lower electronic states (15 atoms): 40 s on 8 vCPUs (Intel Xeon).", "optB88-vdW single point of a molecule in the DFT code, with a search for lower electronic states (15 atoms): 40 s on 8 vCPUs (Intel Xeon).", "HSE06-D3(BJ) single point of a molecule in the DFT code, with a search for lower electronic states (15 atoms): 58 s on 8 vCPUs (Intel Xeon).", "ωB97M-V single point of a molecule in the DFT code, with a search for lower electronic states (15 atoms): 143 s on 8 vCPUs (Intel Xeon).", "rev-vdW-DF2 single point, with a search for lower electronic states (147 atoms): 61 s on 16 vCPUs (Intel Xeon).", "optB88-vdW single point, with a search for lower electronic states (147 atoms): 62 s on 16 vCPUs (Intel Xeon).", "HSE06-D3(BJ) single point, with a search for lower electronic states (147 atoms): 163 s on 16 vCPUs (AMD EPYC).", "ωB97M-V single point, with a search for lower electronic states (147 atoms): 573 s on 16 vCPUs (AMD EPYC).", "rev-vdW-DF2 single points on 3 structures in the DFT code, with a search for lower electronic states (147 atoms): 141 s on 16 vCPUs (Intel Xeon).", "optB88-vdW single points on 3 structures in the DFT code, with a search for lower electronic states (147 atoms): 140 s on 16 vCPUs (Intel Xeon).", "HSE06-D3(BJ) single points on 3 structures in the DFT code, with a search for lower electronic states (147 atoms): 515 s on 16 vCPUs (AMD EPYC).", "ωB97M-V single points on 3 structures in the DFT code, with a search for lower electronic states (147 atoms): 2,290 s on 16 vCPUs (Intel Xeon).", "r²SCAN+rVV10 force constants by finite differences in the DFT code, 9 runs (132 to 147 atoms): 63 to 1,124 s each on 16 vCPUs (AMD EPYC, Intel Xeon).", "r²SCAN+rVV10 force constants by finite differences in the DFT code (15 atoms): 552 s on 8 vCPUs (AMD EPYC)."]}